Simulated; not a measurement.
{"material": "I4₁md NbAs(101) on P6₃/mmc CuS(0001)", "family": "joints between two conductors", "design": {"substrate": "CuS", "film": "NbAs", "fit": 1}, "method": "One abrupt interface between two stoichiometric slabs in vacuum, at 0 K, with the film strained to the substrate. Indices are on the axes of each space group's standard setting. Each crystal was relaxed beforehand in r²SCAN+rVV10 in VASP. The learned potential PET-MAD ranked its faces and endings, and with D3 chose the arrangement, and but for magnetic metals and some other magnets set the film's thinning and inner displacements and each slab's far face, which DFT holds as they are. r²SCAN+rVV10 in our DFT code (PAW, 480 eV, dipole correction) relaxed up to 6 Å on each side of the interface, and the same atoms of each slab alone, for up to three pairs of endings. The values are those of the pair with the highest work of separation less the cost of its two cuts, which is the potential's less what the bare slabs gain in DFT.", "check_against_measurements": {"summary": "The works were compared with published values for 30 pairs. The 6 pairs of solid elements, whose values rest on estimated surface energies, were 0.27 J/m² off (root mean square), but the 24 of a metal on a carbide, nitride or boride, mostly measured as liquid drops and then raised by 28% (the median by which the solid metals' calculated surface energies exceed their liquids' measured surface tensions), were 1.3 J/m² too high on average, and their differences hardly beat predicting none (1.15 against 1.26 J/m²). The work functions of 41 faces, nearly all of elements, were 0.31 eV off, and 0.11 eV too low on average. Works between other compounds, and the distance, are unchecked. About a fifth of the library was added after this comparison: most of its magnets, ordered alloys and semimetals, every crystal of over 24 atoms, and those with Pr, Nd or a noble gas.", "properties": {"work of separation": {"bar": "missed, with an error in a change of 1.18 J/m², against a bar of 0.45 and 1.44 for predicting no change", "least_change_taken_as_resolved": "1.45 J/m²"}, "contact potential": {"bar": "missed, with an error in a change of 0.41 eV, against a bar of 0.30 and 0.82 for predicting no change", "least_change_taken_as_resolved": "0.45 eV"}}}, "warnings": ["Nothing tests how far the two crystals would react in time, or whether this interface could be grown. Other faces, endings or oxygen contents can give very different values."], "caution": "Some of these results are doubtful; see the notes after them.", "substrate": {"formula": "CuS", "space_group": "P6_3/mmc", "lattice_lengths_A": [3.755, 3.755, 16.253], "face": "(0001)", "cells_in_the_ending": 1, "outer_planes_before_relaxing": "Cu, S at 0.7 Å, S at 2.8 Å", "on_the_relaxed_bare_face": "each element's outermost atom lies at a depth of 0.0 Å for Cu and 0.2 Å for S", "bare_work_function_eV": 3.75}, "film": {"formula": "NbAs", "space_group": "I4_1md", "lattice_lengths_A": [3.454, 3.454, 11.718], "face": "(101)", "cells_in_the_ending": 1, "outer_planes_before_relaxing": "As, Nb at 0.6 Å, Nb at 1.4 Å, As at 2.5 Å", "on_the_relaxed_bare_face": "each element's outermost atom lies at a depth of 0.0 Å for As and 0.6 Å for Nb", "note": "The lattice lengths are the unstrained crystal's, and the bare levels the strained film's.", "bare_work_function_eV": 4.51}, "fit": "4 cells of NbAs(101) on 7 of CuS(0001), with [11-1] along [1-100], in 85.5 Å² and 148 atoms; the film is strained by +3.6% and −2.2% in the plane and +0.0% along its normal", "values": {"work_of_separation_J_per_m2": 2.23, "shortest_distance_across_A": 2.35, "contact_potential_eV": 0.76}, "standard_errors": {}, "definitions": {"work_of_separation_J_per_m2": "The energy to part the interface into two relaxed slabs, with the film still strained.", "shortest_distance_across_A": "The shortest distance between an atom of the substrate and one of the film.", "contact_potential_eV": "The film's work function less the substrate's, on the bare faces that join."}, "search": ["the learned potential PET-MAD, with D3's dispersion, relaxed 64 placings of 4 pairs of endings, and has a work of separation of 2.39 J/m² for this one", "CuS ends, before relaxing and in one cell of its face, in Cu, S at 0.7 Å, S at 2.8 Å", "NbAs ends, before relaxing and in one cell of its face, in As, Nb at 0.6 Å, Nb at 1.4 Å, As at 2.5 Å"], "other_endings": ["in the same DFT with CuS ending in CuS, Cu at 2.3 Å, which ranks 0.55 J/m² behind: contact potential −1.12 eV and work of separation 1.67 J/m², with a bare work function of 5.64 eV for CuS and As–Cu nearest across (its joined cell's furthest atom, of S, moved 1.82 Å; less sure, for a rearranged joined cell and the start of a reaction or of mixing)", "in the same DFT with NbAs ending in As, As at 0.8 Å, Nb at 1.4 Å, Nb at 2.2 Å, which ranks 1.13 J/m² behind: contact potential +1.60 eV and work of separation 1.27 J/m², with a bare work function of 5.35 eV for NbAs and As–Cu nearest across (its joined cell's furthest atom, of Cu, moved 0.38 Å)"], "bonding": "shortest distance across 2.35 Å (As–Cu, the film's atom first); contacts within 1.17 times their covalent radii and 0.7 Å of both atoms' shortest: As–Cu 4.7 per nm² at 2.35–2.44 Å, Nb–S 8.2 per nm² at 2.42–2.75 Å, Nb–Cu 8.2 per nm² at 2.64–3.01 Å", "structure": {"cell_A": [[0.0, 6.504, 0.0], [-13.142, -3.252, 0.0], [0.0, 0.0, 43.2]], "symbols": "Cu S Cu S S Cu Cu S Cu S S Cu Cu S Cu S S Cu Cu S Cu S S Cu Cu S Cu S S Cu Cu S Cu S S Cu Cu S Cu S S Cu Cu S Cu S S Cu Cu S Cu S S Cu Cu S Cu S S Cu Cu S Cu S S Cu Cu S Cu S S Cu Cu S Cu S S Cu Cu S Cu S S Cu As Nb Nb As As Nb Nb As As Nb Nb As As Nb Nb As As Nb Nb As As Nb Nb As As Nb Nb As As Nb Nb As As Nb Nb As As Nb Nb As As Nb Nb As As Nb Nb As As Nb Nb As As Nb Nb As As Nb Nb As As Nb Nb As", "substrate_atoms": 84, "positions_from_the_learned_potential_A": [[-11.27, 2.16, 7.52], [-9.39, 1.08, 7.53], [-9.38, 1.08, 9.81], [-11.26, -0.0, 10.55], [-11.26, 0.0, 12.64], [-11.26, 2.17, 13.34], [-9.39, 1.08, 15.66], [-11.26, 2.17, 15.66], [-11.04, 2.16, 17.92], [-11.25, -0.05, 18.66], [-11.34, 0.59, 20.68], [-9.35, 1.78, 20.9], [-7.52, 2.16, 7.52], [-5.64, 1.08, 7.53], [-5.63, 1.08, 9.81], [-7.51, -0.0, 10.55], [-7.51, 0.0, 12.64], [-7.51, 2.17, 13.34], [-5.63, 1.08, 15.66], [-7.51, 2.17, 15.66], [-7.5, 2.24, 17.95], [-7.5, -0.04, 18.52], [-7.44, 0.49, 20.53], [-5.54, 1.88, 20.83], [-9.39, -1.09, 7.52], [-7.52, 4.33, 7.53], [-7.51, 4.33, 9.81], [-9.39, 3.25, 10.55], [-9.39, 3.25, 12.64], [-9.39, -1.08, 13.34], [-7.51, 4.34, 15.66], [-9.39, -1.08, 15.66], [-9.38, -1.29, 18.18], [-9.31, 3.09, 18.99], [-9.04, -1.93, 22.54], [-7.02, -1.14, 22.02], [-3.76, 2.16, 7.52], [-1.88, 1.08, 7.53], [-1.87, 1.08, 9.81], [-3.75, -0.0, 10.55], [-3.76, 0.0, 12.64], [-3.76, 2.17, 13.34], [-1.88, 1.08, 15.66], [-3.76, 2.17, 15.66], [-3.82, 2.25, 17.98], [-3.77, 0.01, 18.55], [-3.89, 0.33, 20.6], [-1.99, 2.86, 22.21], [-5.64, -1.09, 7.52], [-3.76, 4.33, 7.53], [-3.75, 4.33, 9.81], [-5.63, 3.25, 10.55], [-5.63, 3.25, 12.64], [-5.63, -1.08, 13.34], [-3.76, 4.34, 15.66], [-5.63, -1.08, 15.66], [-5.61, -1.25, 18.04], [-5.66, 3.16, 18.87], [-5.51, 3.71, 22.31], [-3.58, 4.81, 21.72], [-0.01, 2.16, 7.52], [-11.27, -2.17, 7.53], [-11.26, -2.17, 9.81], [-13.14, 3.25, 10.55], [0.0, 0.0, 12.64], [0.0, 2.17, 13.34], [-11.26, -2.17, 15.66], [0.0, 2.17, 15.66], [-0.0, 2.06, 18.11], [-12.96, 3.12, 18.63], [-0.65, 1.2, 21.38], [-12.13, -0.86, 22.24], [-1.88, 5.42, 7.52], [-0.01, 4.33, 7.53], [-13.14, 1.08, 9.81], [-1.88, 3.25, 10.55], [-1.88, 3.25, 12.64], [-1.88, 5.42, 13.34], [0.0, 4.34, 15.66], [-1.88, 5.42, 15.66], [-1.79, 5.53, 17.95], [-1.88, 3.27, 18.59], [-1.8, 4.2, 20.48], [-12.95, 2.35, 20.78], [-9.86, 0.98, 35.68], [-9.12, 2.99, 34.39], [-8.25, 0.01, 33.71], [-7.08, 4.17, 33.22], [-9.54, 1.78, 32.25], [-8.85, 4.11, 31.22], [-8.0, 0.92, 30.36], [-6.84, -1.37, 29.84], [-9.27, 2.75, 28.98], [-8.6, -1.43, 27.9], [-7.74, 1.87, 27.06], [-9.86, 0.4, 26.55], [-9.02, 3.7, 25.72], [-8.38, -0.51, 24.57], [-7.56, 2.89, 23.74], [-9.62, 1.36, 23.25], [-0.0, 5.05, 35.68], [-12.41, -2.7, 34.39], [-11.54, 0.83, 33.71], [-10.37, -1.52, 33.22], [-12.83, 2.59, 32.25], [-12.14, -1.58, 31.22], [-11.28, 1.73, 30.36], [-10.13, -0.56, 29.84], [-12.55, -2.94, 28.98], [-11.89, -0.61, 27.91], [-11.03, 2.67, 27.06], [-0.03, 4.46, 26.51], [-12.3, -1.98, 25.76], [-11.61, 0.3, 24.61], [-10.82, 3.6, 23.85], [-12.88, 2.04, 23.21], [-3.29, -0.64, 35.68], [-2.55, 1.37, 34.39], [-1.68, 4.89, 33.71], [-0.51, 2.54, 33.22], [-2.97, 0.15, 32.25], [-2.28, 2.49, 31.22], [-1.43, 5.79, 30.36], [-0.27, 3.5, 29.84], [-2.7, 1.13, 28.98], [-2.04, 3.45, 27.89], [-1.18, 0.24, 27.06], [-3.32, 5.27, 26.52], [-2.45, 2.09, 25.69], [-1.81, 4.38, 24.53], [-0.84, 1.14, 23.79], [-3.05, -0.15, 23.43], [-6.57, 0.17, 35.68], [-5.83, 2.18, 34.39], [-4.97, -0.8, 33.71], [-3.8, 3.35, 33.22], [-6.26, 0.96, 32.25], [-5.57, 3.3, 31.22], [-4.71, 0.1, 30.36], [-3.56, 4.32, 29.84], [-5.98, 1.94, 28.98], [-5.32, 4.26, 27.89], [-4.46, 1.07, 27.05], [-6.59, -0.42, 26.52], [-5.76, 2.91, 25.69], [-5.07, 5.2, 24.55], [-4.22, 2.13, 23.75], [-6.32, 0.65, 23.4]], "relaxed_positions_A": [[-11.27, 2.16, 7.52], [-9.39, 1.08, 7.53], [-9.38, 1.08, 9.81], [-11.26, -0.0, 10.55], [-11.26, 0.0, 12.64], [-11.26, 2.17, 13.34], [-9.39, 1.08, 15.66], [-11.26, 2.17, 15.66], [-11.04, 2.23, 17.93], [-11.24, -0.01, 18.7], [-11.36, 0.63, 20.7], [-9.34, 1.78, 20.99], [-7.52, 2.16, 7.52], [-5.64, 1.08, 7.53], [-5.63, 1.08, 9.81], [-7.51, -0.0, 10.55], [-7.51, 0.0, 12.64], [-7.51, 2.17, 13.34], [-5.63, 1.08, 15.66], [-7.51, 2.17, 15.66], [-7.52, 2.27, 17.95], [-7.5, -0.03, 18.58], [-7.41, 0.53, 20.6], [-5.52, 1.96, 20.8], [-9.39, -1.09, 7.52], [-7.52, 4.33, 7.53], [-7.51, 4.33, 9.81], [-9.39, 3.25, 10.55], [-9.39, 3.25, 12.64], [-9.39, -1.08, 13.34], [-7.51, 4.34, 15.66], [-9.39, -1.08, 15.66], [-9.38, -1.29, 18.49], [-9.31, 3.08, 19.06], [-9.01, -1.89, 22.57], [-6.95, -1.13, 22.05], [-3.76, 2.16, 7.52], [-1.88, 1.08, 7.53], [-1.87, 1.08, 9.81], [-3.75, -0.0, 10.55], [-3.76, 0.0, 12.64], [-3.76, 2.17, 13.34], [-1.88, 1.08, 15.66], [-3.76, 2.17, 15.66], [-3.78, 2.27, 17.98], [-3.75, 0.03, 18.57], [-3.86, 0.41, 20.63], [-2.08, 2.87, 22.23], [-5.64, -1.09, 7.52], [-3.76, 4.33, 7.53], [-3.75, 4.33, 9.81], [-5.63, 3.25, 10.55], [-5.63, 3.25, 12.64], [-5.63, -1.08, 13.34], [-3.76, 4.34, 15.66], [-5.63, -1.08, 15.66], [-5.61, -1.22, 18.13], [-5.65, 3.17, 18.84], [-5.46, 3.7, 22.35], [-3.57, 4.9, 21.65], [-0.01, 2.16, 7.52], [-11.27, -2.17, 7.53], [-11.26, -2.17, 9.81], [-13.14, 3.25, 10.55], [0.0, 0.0, 12.64], [0.0, 2.17, 13.34], [-11.26, -2.17, 15.66], [0.0, 2.17, 15.66], [0.03, 2.05, 18.16], [-12.97, 3.13, 18.68], [-0.65, 1.22, 21.42], [-12.08, -0.88, 22.26], [-1.88, 5.42, 7.52], [-0.01, 4.33, 7.53], [-13.14, 1.08, 9.81], [-1.88, 3.25, 10.55], [-1.88, 3.25, 12.64], [-1.88, 5.42, 13.34], [0.0, 4.34, 15.66], [-1.88, 5.42, 15.66], [-1.79, 5.53, 17.96], [-1.85, 3.28, 18.59], [-1.79, 4.16, 20.51], [-12.96, 2.37, 20.84], [-9.88, 0.95, 35.74], [-9.14, 2.96, 34.45], [-8.27, -0.02, 33.76], [-7.1, 4.13, 33.27], [-9.56, 1.74, 32.31], [-8.87, 4.08, 31.27], [-8.02, 0.88, 30.41], [-6.86, -1.41, 29.89], [-9.28, 2.72, 29.04], [-8.61, -1.46, 27.95], [-7.76, 1.84, 27.12], [-9.88, 0.36, 26.59], [-9.04, 3.65, 25.77], [-8.4, -0.55, 24.62], [-7.58, 2.89, 23.77], [-9.63, 1.33, 23.31], [-0.02, 5.01, 35.74], [-12.42, -2.73, 34.45], [-11.55, 0.79, 33.76], [-10.38, -1.56, 33.27], [-12.84, 2.55, 32.31], [-12.15, -1.61, 31.27], [-11.3, 1.69, 30.41], [-10.15, -0.6, 29.89], [-12.57, -2.97, 29.04], [-11.91, -0.64, 27.95], [-11.05, 2.65, 27.11], [-0.05, 4.43, 26.56], [-12.31, -2.02, 25.77], [-11.64, 0.27, 24.65], [-10.8, 3.59, 23.88], [-12.88, 2.04, 23.26], [-3.3, -0.68, 35.74], [-2.57, 1.33, 34.45], [-1.7, 4.86, 33.76], [-0.53, 2.51, 33.27], [-2.99, 0.12, 32.31], [-2.3, 2.45, 31.27], [-1.44, 5.76, 30.41], [-0.29, 3.47, 29.89], [-2.71, 1.09, 29.04], [-2.05, 3.41, 27.94], [-1.19, 0.22, 27.11], [-3.32, 5.25, 26.58], [-2.46, 2.06, 25.73], [-1.81, 4.36, 24.6], [-0.87, 1.15, 23.83], [-3.06, -0.2, 23.48], [-6.59, 0.13, 35.74], [-5.85, 2.14, 34.45], [-4.98, -0.83, 33.76], [-3.81, 3.32, 33.27], [-6.27, 0.93, 32.31], [-5.58, 3.27, 31.27], [-4.73, 0.07, 30.41], [-3.57, 4.28, 29.89], [-6.0, 1.9, 29.04], [-5.33, 4.23, 27.95], [-4.48, 1.04, 27.1], [-6.61, -0.45, 26.58], [-5.78, 2.88, 25.75], [-5.08, 5.18, 24.64], [-4.25, 2.08, 23.82], [-6.35, 0.61, 23.51]], "largest_force_eV_per_A": 0.042}, "notes_on_the_results": {"warnings": ["The joined cell has rearranged, moving an atom of S in CuS by 2.3 Å, and another search could end elsewhere.", "The crystals have begun to react or mix, and the values include that. These atoms have lost at least half of their shortest bonds to their own crystal, and are bonded to the other: 1 S of CuS (from Cu to Nb)."]}, "run_times": ["structure search with the learned potential PET-MAD and D3 (148 atoms): 458 s on 16 vCPUs (AMD EPYC).", "r²SCAN+rVV10 relaxation of a slab in our DFT code, 7 runs (64 to 148 atoms): 88 to 966 s each on 16 vCPUs (AMD EPYC, Intel Xeon).", "r²SCAN+rVV10 single point of a slab in our DFT code, 3 runs (148 atoms): 290 to 452 s each on 60 vCPUs (AMD EPYC, Intel Xeon).", "r²SCAN+rVV10 single point of a slab in our DFT code, 4 runs (64 to 84 atoms): 107 to 185 s each on 16 vCPUs (AMD EPYC, Intel Xeon)."]}